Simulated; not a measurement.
{"formula": "Mg2RhGa3", "space_group": "C2/c", "property": "orbital make-up of the electronic states", "method": {"name": "r²SCAN, with Löwdin's projections of the states", "program": "our DFT code", "known_error": "In our tests on 61 crystals, our DFT code and VASP agreed within 0.05 eV on a centre and 1 point on a share nine times in ten, but another choice of orbitals often changes a share by 10 to 60% of itself, and typically moves a centre by 0.1 eV, or by 0.3 for an early metal's d and 0.7 for a metal's p."}, "notes": ["Our DFT code projects the states on free atoms' orbitals, made orthogonal by Löwdin's method, and our own script averages over energy, so counts and shares are approximate.", "A shell's centre is the mean energy of the middle 80% of its filled states, over all its element's atoms, and its marks are the means around their 10% and 90% points. Its count includes its share of the bonds, so a formally empty shell has one too.", "Energies are from the Fermi level, and states are counted down to −12 eV, or −17 for Ga 4s and Ga 4p. A shell may have gaps between its marks, so its centre is a mean and needn't be a level. Weight in a distant band can pull a mark far out, and the centre too.", "Densities of states are of both spins, and are converged to about 5%, except beside narrow peaks and in dips. Those at the Fermi level are averaged over about 0.1 eV, so beside a steep edge they take in its tail.", "The rest of the states lies in shells that aren't named, such as most elements' outer s, or in no orbital, as between the atoms. Most metals' empty p shells aren't projected on, so their neighbours' counts and shares take in part of that weight."], "values": {"filled_shells": {"Rh 4d": {"electrons_per_atom": 8.6, "centre_eV": -2.6, "lower_mark_eV": -4.3, "upper_mark_eV": -1.4}, "Ga 4s": {"electrons_per_atom": 1.2, "centre_eV": -6.43, "lower_mark_eV": -9.8, "upper_mark_eV": -1.6}, "Ga 4p": {"electrons_per_atom": 2.4, "centre_eV": -3.64, "lower_mark_eV": -8.0, "upper_mark_eV": -0.8}}, "states_at_the_fermi_level_per_eV_per_atom": 0.22, "mean_states_per_eV_per_atom_in_ranges_from_the_fermi_level": {"−1.5 to 0 eV": 0.38, "−0.3 to 0 eV": 0.25, "0 to 0.3 eV": 0.21, "0 to 1.5 eV": 0.26}, "shares_at_the_fermi_level_percent": {"Ga 4p": 55, "Rh 4d": 15, "Ga 4s": 11, "the rest": 19}, "states_at_the_fermi_level_per_eV_per_atom_of_its_element": {"Rh 4d": 0.21, "Ga 4s": 0.048, "Ga 4p": 0.25}}, "structure": {"cell": {"a": 7.016, "b": 6.504, "c": 9.39, "beta": 110.6}, "sites": [["Mg", "8f", 0.122, 0.1708, 0.0702], ["Rh", "4e", 0, 0.8511, 0.25], ["Ga", "4e", 0, 0.4751, 0.25], ["Ga", "8f", 0.2526, 0.3473, 0.6229]], "relaxed_in": "r²SCAN", "starting_structure": "a calculated one from the Alexandria database"}, "ground_state": {"method": "r²SCAN", "program": "our DFT code", "energy_above_hull_meV_per_atom": 93, "magnetic_order": "none"}, "notes_on_the_results": {"notes": ["Within 1.5 eV of the Fermi level the density of states, per eV and atom and averaged over about 0.1 eV, is highest (0.59) at the lower end of that range. Within 1.5 eV of the Fermi level it is lowest (0.15) at +0.65 eV.", "The remaining notes are on the crystal's structure and ground state.", "Another structure of this formula, one from Alexandria in space group P6_3/mmc, lies 85 meV per atom below the crystal."]}, "run_times": {"this_property": ["Our DFT code, r²SCAN single point with density of states (12 atoms, 8×8×8 k-mesh, 14×14×14 k-mesh for the density of states): 50 s on 16 vCPUs (AMD EPYC)."]}}